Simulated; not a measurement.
{"formula": "CrN", "space_group": "F-43m", "property": "magnetic moments under pressure", "method": {"name": "r²SCAN, from cells of slightly less and more volume with the shape and atoms relaxed, at 0 K", "program": "dft", "known_error": "In our tests of r²SCAN on three strongly magnetic metals, the net moment's fall with pressure was within 12% of the measured one in two of them, but three times too small in YFe₂, and in 29 crystals whose d ln m/d ln V was 1 or more, another meta-GGA found no magnetic order in half, and typically differed by a factor of two in the rest."}, "notes": ["r²SCAN can give V, Cr or Mn moments that are too large, or that the real metal lacks, and may then make it far too soft. In one test, on ten metals in which a third or more of the atoms were of those elements and had at least 1 μB, three bulk moduli were 24 to 43% below the measured ones, and the rest within 18%.", "The remaining notes are on the crystal's structure and ground state.", "r²SCAN can give a metal moments that are too large, or that the real one lacks, and can choose the wrong order."], "values": {"log_moment_slope_with_log_volume": 0.96, "hydrostatic_bulk_modulus_GPa": 222}, "measured": ["Measured on CrN (Pnma): bulk modulus 262 GPa (powder, 295 K, synchrotron XRD in a diamond-anvil cell).", "Measured on CrN (Pnma): bulk modulus 243 GPa (zero-pressure modulus from compression)."], "structure": {"cell": {"a": 4.39}, "sites": [["Cr", "4a", 0, 0, 0], ["N", "4c", 0.25, 0.25, 0.25]], "relaxed_in": "r²SCAN", "starting_structure": "a calculated one from the Alexandria database"}, "ground_state": {"method": "r²SCAN", "program": "dft", "energy_above_hull_meV_per_atom": 194, "magnetic_order": "ferromagnetic"}, "notes_on_the_results": {"notes": ["With 2% less and more volume (steps of 0.02 in ln V), and the shape and atoms relaxed, in the same magnetic order, the pressure changes by +4.62 and −4.24 GPa, which is a bulk modulus of 222 GPa.", "The integral of the spin density's size, which is 1.19 μB per atom, changes by −1.93% when squeezed and by +1.91% when stretched, so d ln m/d ln V is 0.96. The net moment changes by −0.031 and +0.029 μB per formula unit.", "The remaining notes are on the crystal's structure and ground state.", "The crystal lies 194 meV per atom above another structure of this formula, a measured one (COD 9016422) in space group Fm-3m."]}, "run_times": {"this_property": ["r²SCAN relaxation in a fixed cell, 3 runs (2 atoms, 21×21×21 k-mesh, spin-polarised, 1 step): 22 s each on 4 vCPUs (Intel Xeon), summing to 66 s."]}}